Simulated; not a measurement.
{"formula": "CdCr2S4", "space_group": "Fd-3m", "property": "relaxed structure and ground state", "method": {"name": "r²SCAN", "program": "VASP 6.6.1", "in_general": "The crystal is relaxed with density functional theory in VASP, a plane-wave PAW code, using r²SCAN, a meta-GGA functional, with spin. DFT starts from a learned potential's guess (PET-MAD or PET-OMat) where that lies near the starting structure, and from the starting structure too where the guess goes far. A few collinear magnetic orders are tried wherever a moment survives, and the relaxation keeps the starting symmetry unless such an order lowers it. All this is at 0 K, for perfectly ordered crystals, without zero-point energy, spin–orbit coupling, a Hubbard U or long-range dispersion forces. VASP gives the energies, forces and stresses, and our own optimiser moves the atoms and the cell, with the stress corrected for the finite cutoff."}, "values": {"volume_Å3_per_atom": 19.42, "density_g_per_cm3": 4.21, "formation_energy_eV_per_atom": -1.026, "cohesive_energy_eV_per_atom": 3.84, "band_gap_eV": 1.33, "least_direct_gap_eV": 1.44, "magnetic_order": "ferromagnetic", "net_spin_moment_μB_per_formula_unit": 6.0, "largest_atomic_spin_moment_μB": 2.8}, "structure": {"origin_choice": 2, "cell": {"a": 10.284}, "sites": [["Cd", "8a", 0.125, 0.125, 0.125], ["Cr", "16d", 0.5, 0.5, 0.5], ["S", "32e", 0.2651, 0.2651, 0.2651]], "relaxed_in": "r²SCAN", "starting_structure": "a measured one from the Crystallography Open Database", "before_relaxation": {"space_group": "Fd-3m", "origin_choice": 2, "cell": {"a": 10.217}, "sites": [["Cd", "8a", 0.125, 0.125, 0.125], ["Cr", "16d", 0.5, 0.5, 0.5], ["S", "32e", 0.2643, 0.2643, 0.2643]]}}, "measured": ["Measured at an unlisted temperature: a = 10.217 Å (Physik (Berlin) 180, 244, 1992; COD 1541138). The relaxed volume is 2.0% larger. In the measured cell, the relaxed fractional coordinates put every atom within 0.02 Å of its measured place."], "notes_on_the_results": {"notes": ["Relaxed CdCr₂S₄: space group Fd-3m, 14 atoms in the primitive cell, 19.42 Å³ per atom, 4.21 g/cm³", "Neighbours: Cd has 4 S at 2.50 Å [CdS₄ tetrahedron]. Cr has 6 S at 2.43 Å [CrS₆ octahedron, angles 82 to 98°]. S has 3 Cr at 2.43 Å and 1 Cd at 2.50 Å. The shortest Cr–Cr distance is 3.64 Å.", "Formation energy: −1.026 eV per atom, from hcp Cd (space group P6_3/mmc), antiferromagnetic bcc Cr (space group Im-3m) and orthorhombic S₈ (space group Fddd).", "Magnetism: ferromagnetic, with a net moment of 6.00 μB per formula unit (μ₀M = 0.514 T). The moments within atomic spheres, whose radii are about 0.4 of each atom's shortest bond and so grow with it, are Cr 2.80, S −0.07 μB.", "This is the lowest state found from six collinear starts. On the structure relaxed from parallel spins, rougher runs with fewer k-points give the states these energies in meV per Cr, by the share of Cr–Cr pairs that are opposed: parallel, 0; 1/4 at 3.64 Å and half at 6.30 Å, +12.4; 1/3 at 3.64 Å and 2/3 at 6.30 Å, +16.4; 2/3 at 3.64 Å and 1/3 at 6.30 Å, +40. With each relaxed and with the full k-points, the best other state lies 12.0 meV per Cr higher. The gap depends on that small lead: on the k-points of the final runs in r²SCAN, the opposed order at +12.0 meV per Cr has a gap about 0.5 eV wider than this one's. The list leaves out further states, from +46 up.", "Band gap (r²SCAN): 1.33 eV, from the top of the valence bands at a point near k = (0.33, 0.33, 0) in the majority spin to the bottom of the conduction bands at Γ in the other. At their nearest, the two edges' k-points lie 0.29 Å⁻¹ apart. The least direct gap within one spin is 1.44 eV, at Γ. Here k is in the reciprocal axes of the conventional cell."]}, "run_times": {"this_calculation": ["VASP, r²SCAN single point, 9 runs: from 2.6 min (14 atoms, 16 k-points, light settings) to 12 min (28 atoms, 16 k-points, spin-polarised, light settings) on 4 vCPUs (AMD EPYC), summing to 61 min.", "VASP, r²SCAN single point (28 atoms, 32 k-points, spin-polarised): 17 min on 16 vCPUs (Intel Xeon).", "The learned potential PET-OMat, finite-difference Hessian to precondition DFT's relaxation, 2 runs: 11 s (14 atoms) and 14 s (28 atoms) on 4 vCPUs (AMD EPYC).", "VASP, r²SCAN relaxation, 2 runs (16 k-points, spin-polarised): 1.9 min (14 atoms, 2 steps) and 16 min (28 atoms, 3 steps) on 16 vCPUs.", "VASP, r²SCAN single point with band energies (14 atoms, 4×4×4 k-mesh, bands at 30 k-points, spin-polarised): 7.5 min on 16 vCPUs (Intel Xeon).", "Together these used 16 vCPU-hours."]}}